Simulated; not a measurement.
{"formula": "Ag2Zn2F7", "space_group": "P-1", "property": "effective masses", "method": {"name": "r²SCAN without spin–orbit coupling or phonons, as the bare bands' conductivity masses, averaged over each edge's carriers at 300 K", "program": "The DFT code and BoltzTraP2 26.3.1"}, "notes": ["A carrier's mass is the harmonic mean over directions.", "The distance to the next band is the least at one k-point, among the states within 0.1 eV of the edge.", "A density-of-states mass is that of one band with both spins which would hold as many carriers.", "The moments are held in their order, which a real crystal may have lost at 300 K. Another order, even of nearly the same energy, can halve or double a heavy mass.", "Coordinates of k are in the reciprocal axes of the conventional cell.", "The remaining notes are on the crystal's structure and ground state.", "r²SCAN can choose the wrong magnetic order, or give one to a crystal that really has none."], "caution": "Some of these results are doubtful; see the notes after them.", "structure": {"cell": {"a": 5.279, "b": 5.367, "c": 5.688, "alpha": 80.65, "beta": 82.02, "gamma": 81.41}, "sites": [["Ag", "2i", 0.2729, 0.28, 0.5235], ["Zn", "2i", 0.2341, 0.6847, 0.9605], ["F", "1a", 0, 0, 0], ["F", "2i", 0.008, 0.5302, 0.7661], ["F", "2i", 0.437, 0.9112, 0.7183], ["F", "2i", 0.4782, 0.5898, 0.2005]], "relaxed_in": "r²SCAN", "starting_structure": "a calculated one from the Alexandria database"}, "values": {"electron_mass_mₑ": 5.6, "electron_masses_by_direction_mₑ": {"at 5° from [1−10]": 2.2, "along c": 16, "at 11° from [110]": 44}, "electron_density_of_states_mass_mₑ": 6.6, "effective_density_of_conduction_states_at_300_K_per_cm3": 4.3e+20, "conduction_bottom_at": "zone-boundary point k = (0, 0.5, 0.5)", "distance_to_the_next_conduction_band_of_its_spin_eV": 2.65, "distance_to_the_conduction_bottom_of_the_other_spin_eV": 2.24, "hole_mass_mₑ": 4.5, "hole_masses_by_direction_mₑ": {"at 15° from [10−1]": 2.1, "at 13° from [1−11]": 7.0, "at 15° from [110]": 20}, "hole_density_of_states_mass_mₑ": 4.5, "effective_density_of_valence_states_at_300_K_per_cm3": 2.4e+20, "valence_top_at": "zone-boundary point k = (0, 0.5, 0)", "distance_to_the_next_valence_band_of_its_spin_eV": 0.51, "distance_to_the_valence_top_of_the_other_spin_eV": 0.38}, "ground_state": {"method": "r²SCAN", "program": "dft", "energy_above_hull_meV_per_atom": 82, "magnetic_order": "ferromagnetic", "kind_of_order_is_decided_in_this_method": false}, "notes_on_the_results": {"notes": ["The gap of these bands, 0.27 eV, is well under HSE06's, 0.83, so their edges may be other states than the real ones, or have other shapes.", "The remaining notes are on the crystal's structure and ground state.", "The crystal's relaxation began in space group C2/m with 11 atoms in the primitive cell, and didn't keep that symmetry.", "Another structure of this formula, one from Alexandria in space group Fd-3m, lies 71 meV per atom below the crystal.", "The magnetic order is undecided, since the lowest states are too close to rank with confidence.", "The gap depends on the order: in r²SCAN and on the same k-points, another state, with opposed spins and no net moment, has a gap that is 0.17 eV wider.", "Without a U, the gap in r²SCAN of a compound with moments on an open d shell can be several times too narrow."], "on_the_method": {"known_error": "We have no test on magnets or on bands as narrow as its electrons' and holes', whose masses depend strongly on the functional, and whose real carriers often hop as small polarons."}}, "run_times": {"this_property": ["r²SCAN single point with band energies, 6 runs (11 atoms, 280 k-points, spin-polarised): from 9 s (bands at 1 k-point) to 40 s (bands at 320 k-points) on 16 vCPUs, summing to 2.9 min.", "BoltzTraP2, band interpolation and Boltzmann transport (11 atoms, 3 bands, 597 irreducible k-points): 11 s on 4 vCPUs (AMD EPYC).", "Together these used 46 vCPU-minutes."]}}